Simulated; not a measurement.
{"formula": "Mg14HfSn", "space_group": "Amm2", "property": "Bader charges", "method": {"name": "r²SCAN, with Bader's analysis of an all-electron density by linearised augmented plane waves (LAPW), on the structure that was relaxed by PAW", "program": "The DFT code, after a first analysis in the DFT code", "known_error": "LAPW is used since a first analysis by PAW showed a very flat density between the atoms. There a small change of the density can create, remove or multiply the electrons outside the atoms, and the DFT code warns that even a small error or strain can change an atom's charge by over 1 e. We give no figure for LAPW's own error, and these values are for one functional, one volume and one k-mesh, and for its default basis. A larger basis can still change or remove a faint maximum."}, "notes": ["Sites are numbered by element in the order of the structure's list, and are given only where an element's atoms differ by 0.05 e or more.", "A Bader charge is not an oxidation state: in a salt it's usually smaller, and in an alloy it also counts how the atoms share the space.", "Our own script averages the atoms' charges, and gives any maximum of the density on a bond between two like atoms of a non-metal or metalloid to those atoms.", "Electrons between the atoms, as in an electride, count as an atom's unless the density has a maximum there.", "The values leave out spin–orbit coupling."], "caution": "The crystal's structure or ground state is in some doubt; see the notes after the results.", "structure": {"cell": {"a": 10.329, "b": 6.205, "c": 11.106}, "sites": [["Mg", "2a", 0, 0, 0], ["Mg", "2a", 0, 0, 0.4998], ["Mg", "4c", 0.251, 0, 0.1628], ["Mg", "4c", 0.2501, 0, 0.6605], ["Mg", "4d", 0, 0.2506, 0.7498], ["Mg", "4e", 0.5, 0.2481, 0.7504], ["Mg", "8f", 0.25, 0.2451, 0.4129], ["Hf", "2b", 0.5, 0, 0.5016], ["Sn", "2b", 0.5, 0, 0.9987]], "relaxed_in": "r²SCAN", "starting_structure": "a calculated one from the Alexandria database"}, "values": {"mean_charges_e": {"Mg": 0.49, "Hf": -3.86, "Sn": -2.56}, "charges_of_unlike_sites_e": {"Mg1": 0.18, "Mg2": -0.94, "Mg3": -0.36, "Mg4": 0.84, "Mg5": 0.38, "Mg6": 1.18, "Mg7": 0.9}, "mean_basin_volumes_Å3": {"Mg": 17.3, "Hf": 63.1, "Sn": 46.4}, "electrons_outside_the_atoms_per_formula_unit": 0.47}, "ground_state": {"method": "r²SCAN", "program": "dft", "energy_above_hull_meV_per_atom": 62, "magnetic_order": "none"}, "notes_on_the_results": {"notes": ["The density has maxima away from the nuclei, whose 0.47 electrons per formula unit belong to no atom.", "The cell's one such maximum is faint: on the way to a nearby nucleus the density falls by only 0.015%. The charges of a formula unit's atoms add up to the electrons outside the atoms, and so depend on it too.", "Without the faint maxima, the charge of one of Mg's sites would be about 0.16 e lower, by a rough estimate that shares each maximum equally among its nearest atoms.", "A run by PAW on the same build, with a cutoff of 700 eV, has 0.47 electrons per formula unit outside the atoms, and the same charges within 0.04 e.", "The remaining notes are on the crystal's structure and ground state.", "Learned potentials relaxed some other structures of this formula and put them higher, and DFT didn't calculate them, so one may still be lower."]}, "run_times": {"this_property": ["r²SCAN single point with Bader charges (16 atoms, 648 k-points): 1.8 min on 16 vCPUs (Intel Xeon).", "r²SCAN all-electron LAPW single point with Bader charges (16 atoms, 648 k-points): 18 min on 4 vCPUs (Intel Xeon).", "r²SCAN single point with Bader charges (16 atoms, 648 k-points, 700 eV cutoff): 3.0 min on 4 vCPUs (Intel Xeon).", "Together these used 1.9 vCPU-hours."]}}